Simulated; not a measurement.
{"formula": "Ti2W", "space_group": "P-3m1", "property": "magnetic ordering temperature, exchange couplings and magnons", "method": {"name": "r²SCAN linear response, with a classical Monte Carlo", "program": "The DFT code and UppASD 6.0.2"}, "notes": ["The spins are turned slightly, with all the electrons free to relax, and the energy is mapped on E = −Σ J e·e over pairs of unit vectors, so a positive J favours parallel spins.", "The Curie–Weiss temperature is much rougher than an ordering temperature, and can have the wrong sign where couplings compete.", "A coupling's neighbours are the number of such pairs that an atom of its first site has, on average.", "The values leave out spin–orbit coupling."], "caution": "Some of these results are doubtful; see the notes after them.", "values": {"neel_temperature_K": 220, "mean_field_temperature_K": 279, "curie_weiss_temperature_K": 72, "model_keeps_the_order": true, "magnon_bandwidth_meV": 297, "fastest_magnon_speed_km_per_s": 60, "slowest_magnon_speed_km_per_s": 45, "mean_spins_with_what_they_induce_μB": {"Ti": 0.58}, "chief_couplings": [{"pair": "Ti–Ti", "distance_Å": 2.82, "neighbours": 3, "spins": "parallel", "J_meV": 5.0}, {"pair": "Ti–Ti", "distance_Å": 2.82, "neighbours": 2, "spins": "opposed", "J_meV": 0.6}, {"pair": "Ti–Ti", "distance_Å": 3.09, "neighbours": 3, "spins": "opposed", "J_meV": -11.5}, {"pair": "Ti–Ti", "distance_Å": 4.48, "neighbours": 6, "spins": "parallel", "J_meV": 2.4}, {"pair": "Ti–Ti", "distance_Å": 4.72, "neighbours": 3, "spins": "opposed", "J_meV": -1.0}, {"pair": "Ti–Ti", "distance_Å": 5.29, "neighbours": 3, "spins": "parallel", "J_meV": 4.0}, {"pair": "Ti–Ti", "distance_Å": 5.29, "neighbours": 12, "spins": "opposed", "J_meV": 1.3}, {"pair": "Ti–Ti", "distance_Å": 5.44, "neighbours": 3, "spins": "opposed", "J_meV": -1.7}, {"pair": "Ti–Ti", "distance_Å": 5.65, "neighbours": 2, "spins": "parallel", "J_meV": 1.7}]}, "structure": {"cell": {"a": 4.478, "c": 2.823}, "sites": [["Ti", "2d", "1/3", "2/3", 0.2995], ["W", "1a", 0, 0, 0]], "relaxed_in": "r²SCAN", "starting_structure": "a calculated one from the Alexandria database"}, "ground_state": {"method": "r²SCAN", "program": "dft", "energy_above_hull_meV_per_atom": 46, "magnetic_order": "antiferromagnetic"}, "notes_on_the_results": {"notes": ["The state that began with all its spins parallel has lost its moments, and lies 10.0 meV per spin above this order in r²SCAN, which is far less than parallel spins do in the model. So its spins don't follow the model, and none of these values can be relied on.", "In this calculation it is a metal.", "All of one atom's couplings add up to: Ti +72.2 meV. In such a sum each counts as positive where it favours this order. The model fades them out between 12 and 24 Å, and each sum is of the faded ones, though the chief couplings are given whole. In the model, parallel spins lie 27 meV per spin above this order, with the structure held.", "In the model this order is stable against every small turn, so no spiral, canting or other order lies lower.", "Moments this small change their size as they turn, which the model leaves out, so the temperatures may be wrong by a factor of two or more. Couplings that oppose this order cancel 33% of those that favour it. The Monte Carlo's figure is sensitive to errors in that share.", "The magnons are from linear spin-wave theory without anisotropy. The higher magnons would be broadened by the electrons' spin flips. The model holds these small moments at a fixed size, so its magnons may be far off.", "The response is on a k-mesh of 972 points, with a smearing of 0.1 eV.", "A metal's distant couplings converge slowly. In our test on 142 metals of up to 16 atoms, by the force theorem, a k-mesh 1.5 times as fine, with the couplings faded out by 36 Å, changed the mean-field temperature by a median 1%. It changed those stiffnesses and magnon speeds that we would give as values by a median 3%, and one in ten by over 14%, and it reversed the order's stability against small turns in 9 of the metals.", "The remaining notes are on the crystal's structure and ground state.", "DFT often gives a metal weak moments that the real one lacks, so this one's may not be real."]}, "run_times": {"this_property": ["r²SCAN single point (6 atoms, 144 k-points, spin-polarised, light settings): 11 s on 4 vCPUs (Intel Xeon).", "r²SCAN single point with exchange couplings (6 atoms, 972 k-points, spin-polarised): 12 min on 8 vCPUs (Intel Xeon).", "UppASD, classical Heisenberg Monte Carlo temperature scan with the model's ground state and spin waves (4 spins and 4,760 couplings per cell, supercells of some thousands of spins): 7.7 min on 4 vCPUs (AMD EPYC).", "Together these used 2.1 vCPU-hours."]}}